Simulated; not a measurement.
{"formula": "HfO2", "space_group": "P4_2/nmc", "property": "a dopant's or impurity's charge states, levels and formation energy", "of": {"defect": "interstitial Na"}, "series": ["Guests between the atoms in HfO2 (P4_2/nmc)", "Na between the atoms in different crystals"], "results": {"r²SCAN": {"method": {"name": "r²SCAN supercell at one k-point, searched from several starting structures in PBEsol, corrected for its size, and set against HSE06's band edges, with the energies of the states that are stable or nearly so from a larger supercell of 144 atoms", "program": "VASP 6.6.1 for the supercells and the alignment of the band edges, and our DFT code for the host's permittivities, gap in HSE06 and competing phases, with our own scripts for the search, the relaxations and the size correction", "known_error": "As it's run here, against 10 measured levels of interstitials (all in Si or Ge), this method was 0.08 eV off on average, or 7% of the gap (18% at worst), where guessing mid-gap is 27% off. Any that it didn't find in the gap (2) count as at its edge. That passed our mark. The tests of the method as it's run here weren't blind: the calculation, and our rules for which values count, were refined after results on those cases had been seen, though nothing was fitted to them. Formation energies were checked only for 8 interstitial 3d metals in Si, and were 0.43 eV (16%) from measured ones on average, and mostly too low.", "formation_energies": "They are VASP's, all raised by 0.15 eV, which is our DFT code's difference from it on single points at a charge of +1, each with its own elements. That is because VASP's PAW files here are lighter."}, "values": {"host_band_gap_in_HSE06_eV": 6.37, "stable_charges": null, "transition_levels": [{"charges": "+1/-1", "above_valence_band_eV": null, "below_conduction_band_eV": null}], "formation_energy_with_fermi_level_at_valence_band_top_eV": {"+1": -1.42, "-1": null}, "formation_energy_with_fermi_level_in_mid_gap_eV": 1.76, "growth_for_these_energies": {"favours_the_defect": "most", "chemical_potentials_from_elements_at_0_K_eV": {"Na": -0.12}, "in_equilibrium_with": ["solid Hf₃O (structure by analogy)", "solid Na₂HfO₃ (structure by analogy)"]}}, "bader_charges": {"method": "Bader's partition of r²SCAN's density in our DFT code, on VASP's structures and spins, in units of e. They are usually much smaller than formal charges.", "by_the_cell's_charge": {"+1": {"nearest_neighbours": [{"element": "O", "count": 8, "mean_charge": -1.38, "in_the_perfect_crystal": -1.37}]}, "−1": {"nearest_neighbours": [{"element": "O", "count": 8, "mean_charge": -1.39, "in_the_perfect_crystal": -1.37}]}}}, "second_code": {"method": "Our DFT code repeated the stable states in r²SCAN as single points on VASP's structures and spins, with its own PAW files and its own energies of the elements. It then searched each for a lower electronic state, with the spin free and the atoms held. The structures, the band edges, any change in a larger supercell and any hydrogen-like estimate are taken from the first calculation, so those aren't checked.", "formation_energy_from_the_elements_in_mid_gap": {"dft_eV": 1.64, "difference_as_percent": 10.3}, "search_by_charge": {"+1": "It found no state more than 0.05 eV lower.", "−1": "It found no state more than 0.05 eV lower."}}}, "HSE06": {"method": {"name": "HSE06 supercell at one k-point, with the atoms relaxed from where r²SCAN left them after a search in PBEsol, and corrected for its size, with r²SCAN's changes of energy in a larger supercell of 144 atoms", "program": "Our DFT code, after the semilocal runs in VASP 6.6.1, with our own scripts for the search, the relaxations and the size correction", "known_error": "As it's run here, against 9 measured levels of interstitials (all in Si or Ge), this method was 0.13 eV off on average, or 12% of the gap (28% at worst), where guessing mid-gap is 26% off. Any that it didn't find in the gap (2) count as at its edge. That missed our pass mark, since it lacked over a fifth of the levels. It gave no value for 1 more. The tests of the method as it's run here weren't blind: the calculation, and our rules for which values count, were refined after results on those cases had been seen, though nothing was fitted to them."}, "values": {"host_band_gap_eV": 6.33, "stable_charges": [1], "further_charges_may_be_stable": true, "transition_levels": []}}, "DD-RSH-CAM": {"method": {"name": "DD-RSH-CAM supercell at one k-point, with the atoms relaxed from where r²SCAN left them after a search in PBEsol, and corrected for its size, with r²SCAN's changes of energy in a larger supercell of 144 atoms", "program": "Our DFT code, after the semilocal runs in VASP 6.6.1, with our own scripts for the search, the relaxations and the size correction", "known_error": "As it's run here, against 9 measured levels of interstitials (all in Si or Ge), this method was 0.23 eV off on average, or 20% of the gap (54% at worst), and mostly too high, where guessing mid-gap is 26% off. Any that it didn't find in the gap (2) count as at its edge. That missed our pass mark, since it lacked over a fifth of the levels. It gave no value for 1 more. The tests of the method as it's run here weren't blind: the calculation, and our rules for which values count, were refined after results on those cases had been seen, though nothing was fitted to them."}, "values": {"host_band_gap_eV": 7.35, "stable_charges": [1], "further_charges_may_be_stable": true, "transition_levels": []}}}, "formation_energy_from_the_elements_in_mid_gap": {"about": "The guest comes from its element at 0 K, and any atom that it replaces returns to its own, so no compound limits their chemical potentials. The Fermi level is in the middle of HSE06's gap, and each method has its own lowest charge there. The elements have r²SCAN's structures and magnetic orders in each method, but for weak moments and moves worth under 0.05 eV, and any change that r²SCAN found in a larger supercell is added in each. Unless it's noted otherwise, the r²SCAN and rev-vdW-DF2 values are VASP's, shifted by our DFT code's difference from it on single points in r²SCAN. The HSE06 value comes from the same code and supercells as its levels, with no dispersion forces. The rev-vdW-DF2 value comes from single points in VASP on r²SCAN's structures and spins, at each charge within 0.5 eV of the lowest in r²SCAN. HSE06's and rev-vdW-DF2's formation energies haven't been checked against measurements.", "r²SCAN": {"program": "VASP, shifted towards our DFT code", "charge": 1, "energy_eV": 1.64}, "HSE06": {"program": "our DFT code", "charge": 1, "energy_eV": 1.8, "by_charge_with_fermi_level_at_valence_band_top_eV": {"+1": -1.37}}, "rev-vdW-DF2": {"program": "VASP, shifted towards our DFT code", "charge": 1, "energy_eV": 1.89}, "agreement": {"on_the_sign": "they agree", "spread_eV": 0.25}}, "explaining_quantities": {"about": "These are for the first supercell, and the charges that came out stable, except those whose energy is only an estimate. Each functional relaxes from the last one's structure, and stops once it's predicted to gain under 8 meV more (16 in r²SCAN, after its first step), so distances may be a few hundredths of an Å off its own minimum, or still the last one's. One k-point can split bonds that should be equal, by as much as 6% for a soft centre in a narrow gap, and so a splitting of that size doesn't show a real distortion. A guest's move off its site may be false too. Orbitals are Kohn–Sham ones at the supercell's one k-point, which misses the band edges, and count from that functional's own valence-band top with no correction for the cell's charge, so they aren't transition levels. The nearest atoms needn't all be bonded.", "host_band_edges_on_r²SCAN's_structure_with_the_mean_potentials_aligned": {"r²SCAN": {"valence_band_top_eV": 0.0, "conduction_band_bottom_eV": 5.25}, "HSE06": {"valence_band_top_eV": -0.68, "conduction_band_bottom_eV": 5.68}}, "host_static_permittivity_in_r²SCAN_principal_values": [16.7, 175.3, 175.3], "r²SCAN": {"moments_and_shares": "within VASP's atomic spheres", "by_charge": {"+1": {"is_settled": false, "no_atom_moved_in_this_functional": true, "nearest_atoms_Å": {"O": [2.17, 2.17, 2.17, 2.17, 2.35, 2.35, 2.35, 2.35], "Hf": [2.7, 2.7, 2.7, 2.7]}, "largest_move_of_a_host_atom_Å": 0.23, "the_cell's_moment_μB": 0, "highest_filled_orbital": {"eV": -0.11, "percent_on_the_guest": 0}, "lowest_empty_orbital": {"eV": 5.19, "percent_on_the_guest": 0}}, "-1": {"is_settled": false, "nearest_atoms_Å": {"O": [2.13, 2.15, 2.17, 2.2, 2.34, 2.34, 2.42, 2.46]}, "largest_move_of_a_host_atom_Å": 0.42, "the_cell's_moment_μB": 0, "highest_filled_orbital": {"eV": 3.85, "percent_on_the_guest": 0}, "lowest_empty_orbital": {"eV": 5.14, "percent_on_the_guest": 0}}}}, "HSE06": {"moments_and_shares": "Hirshfeld's and Voronoi's, in our DFT code", "by_charge": {"+1": {"nearest_atoms_Å": {"O": [2.18, 2.18, 2.18, 2.18, 2.34, 2.34, 2.34, 2.34], "Hf": [2.69, 2.69, 2.69, 2.69]}, "largest_move_of_a_host_atom_Å": 0.23, "the_cell's_moment_μB": 0, "highest_filled_orbital": {"eV": -0.09, "percent_on_the_guest": 0}, "lowest_empty_orbital": {"eV": 6.36, "percent_on_the_guest": 3}}, "-1": {"is_settled": false, "nearest_atoms_Å": {"O": [2.12, 2.14, 2.18, 2.21, 2.33, 2.33, 2.41, 2.45]}, "largest_move_of_a_host_atom_Å": 0.42, "the_cell's_moment_μB": 0, "highest_filled_orbital": {"eV": 4.39, "percent_on_the_guest": 0}, "lowest_empty_orbital": {"eV": 6.27, "percent_on_the_guest": 2}}}}, "DD-RSH-CAM": {"moments_and_shares": "Hirshfeld's and Voronoi's, in our DFT code", "by_charge": {"+1": {"nearest_atoms_Å": {"O": [2.17, 2.17, 2.18, 2.18, 2.34, 2.34, 2.34, 2.34], "Hf": [2.69, 2.69, 2.69, 2.69]}, "largest_move_of_a_host_atom_Å": 0.24, "the_cell's_moment_μB": 0, "highest_filled_orbital": {"eV": -0.09, "percent_on_the_guest": 0}, "lowest_empty_orbital": {"eV": 7.39, "percent_on_the_guest": 3}}, "-1": {"is_settled": false, "nearest_atoms_Å": {"O": [2.12, 2.14, 2.18, 2.21, 2.33, 2.34, 2.41, 2.45]}, "largest_move_of_a_host_atom_Å": 0.41, "the_cell's_moment_μB": 0, "highest_filled_orbital": {"eV": 4.78, "percent_on_the_guest": 0}, "lowest_empty_orbital": {"eV": 7.29, "percent_on_the_guest": 2}}}}}, "structure": {"host": {"relaxed_in": "r²SCAN", "relaxed_by": "our DFT code", "origin_choice": 2, "cell": {"a": 3.576, "c": 5.202}, "sites": [["Hf", "2a", 0.75, 0.25, 0.75], ["O", "4d", 0.25, 0.25, 0.0538]], "starting_structure": "a calculated one from the Materials Project"}, "defect_in_r²SCAN": {"supercell_vectors_Å": [[3.576, 7.153, -5.202], [3.576, 7.153, 5.202], [7.153, -3.576, -5.202]], "the_16_nearest_atoms_from_the_guest_by_charge_Å": {"+1, not settled": [["O", 0.01, 1.97, 0.9], ["O", -1.97, 0.01, -0.9], ["O", -0.01, -1.98, 0.89], ["O", 1.98, -0.01, -0.9], ["O", 0.0, -1.68, -1.64], ["O", 1.69, 0.0, 1.64], ["O", 0.01, 1.69, -1.64], ["O", -1.69, -0.01, 1.64], ["Hf", -1.91, -1.9, -0.03], ["Hf", 1.91, -1.91, 0.03], ["Hf", -1.9, 1.91, 0.03], ["Hf", 1.91, 1.91, -0.03], ["Hf", 0.0, 0.0, 2.83], ["Hf", 0.0, 0.0, -2.84], ["O", 0.04, -1.86, 3.61], ["O", -1.86, -0.04, -3.61]], "-1, not settled": [["O", 1.96, 0.02, -0.84], ["O", -0.09, -1.93, 0.94], ["O", 0.03, 1.91, 1.03], ["O", -2.04, 0.12, -0.82], ["O", -0.37, -1.6, -1.67], ["O", 0.08, 1.75, -1.56], ["O", 1.71, -0.1, 1.71], ["O", -1.75, 0.17, 1.72], ["Hf", -1.94, -1.85, -0.02], ["Hf", 1.82, 2.04, -0.02], ["Hf", -0.07, 0.06, -2.79], ["Hf", -2.0, 1.95, 0.25], ["Hf", 2.09, -1.87, 0.23], ["Hf", -0.01, 0.04, 2.82], ["O", 1.47, -3.34, -1.05], ["O", 1.8, 0.14, -3.53]]}}}, "notes": {"on all the methods": ["Charges from +1 to −1 were calculated, in a supercell of 60 atoms whose images lie 9.5 Å apart. There, at one mean-value k-point, away from Γ, VASP relaxed 35 defect structures with PBEsol, and then, with r²SCAN, the best at each charge that the defect held. A relaxation stops, often at its first step in the second functional, once it is predicted to gain under 4 meV more in the first or 8 meV in the second (16 after its first step), and that gain is counted. One that runs out of steps may have up to 50 meV left. The size correction (after Kumagai and Oba) uses a static permittivity of 17 to 175 by axis. Of the structures in PBEsol, 28 began from random places, at charges of +1, 0 and −1, and three of these came to no usable end. Where PBEsol left other forms near the best there, the lowest few were relaxed in r²SCAN too. That stage found no clearly lower state that is counted.", "At a charge of −1 the search's last stage found a form 0.5 eV lower in PBEsol. It isn't counted, since it moved atoms too far out for this cell, may have distorted the crystal as a whole, or didn't settle in r²SCAN, so such a state isn't ruled out, and the energy and levels at that charge may be off by as much. At a charge of −1 the defect has more electrons than its kind usually holds. The extra electrons may be trapped on the host's atoms beside it, and no run shows whether they would be lower if trapped far away.", "Only its likeliest places and some random ones were calculated, so a lower one may have been missed.", "A guest that takes a host atom's site, and leaves that atom between the others, can count as this defect too, but the search often misses such forms. The values aren't compared with those of the two as separate defects, which may cost less.", "Only the nearest neighbours are listed, so longer bonds may be left out.", "Every value leaves out spin–orbit coupling, which in r²SCAN hardly changes the host's gap.", "The host was relaxed with its symmetry kept. On a coarser k-mesh that both codes took, VASP's gap with the supercell's PAW files differs from our DFT code's in HSE06 by −0.059 eV (−0.9%), and in DD-RSH-CAM by −0.156 eV (−2.1%). The conduction-band bottom is set by our DFT code's gap, so depths below it from VASP's cells would change by as much against VASP's own.", "DD-RSH-CAM's share of exact exchange comes from the electronic permittivity in r²SCAN, and wasn't made self-consistent. Fitted to the screening in the random-phase approximation on r²SCAN's bands, its inverse range is 1.53 Å⁻¹.", "The search can still miss a lower structure. In 91 settled defects of a random sample, twelve further random starting structures at each charge that they held lowered the least energy at some Fermi level by over 0.1 eV in 11, in r²SCAN's first supercell. The median of those falls was 0.4 eV (17% of the gap), and the largest 1.9 eV. Counting unstable charges too, 27 of 424 states fell by over 0.1 eV. This record's values include no such further random structures.", "To scale any error here, 0.1 eV is 1.6% of this crystal's gap in HSE06. The tests and other runs of ours that the methods' notes cite mostly used earlier builds of the programs."], "on r²SCAN": ["Aligned by the mean electrostatic potential, HSE06's valence-band top lies 0.68 eV below r²SCAN's, and its conduction-band bottom 0.43 eV above r²SCAN's, whose gap is 5.25 eV with the supercell's settings. Unless it is said below, a deep level stays put while those edges move, so its depth changes by that edge's shift.", "With r²SCAN, VASP also relaxed the states that are stable or nearly so in a larger supercell, of 144 atoms whose images lie 12.6 Å apart, and corrected them likewise. That changed their energies by +0.11 eV at +1, +0.12 eV at 0, +0.12 eV at 0 with the electron trapped and +0.14 eV at −1. The results include those changes, while the structures are the first cell's. Any other charge takes the change of the nearest one that was repeated without a trapped carrier. Counting from the valence-band top, the first cell alone gave (+1/−1) at 5.46 eV. Not all of that is settled. A still larger cell might move the formation energy by up to as much again, either way.", "At a charge of +1, it has 8 O at 2.17 to 2.35 Å. At a charge of −1, it has 8 O at 2.13 to 2.46 Å.", "From its element at 0 K, whatever else that would form, it costs 0.12 eV less.", "The following capture's numbers are only for information, and aren't settled, since one of its two states is never stable. At a charge of 0 the defect can capture a hole from the valence-band top, which frees 5.66 eV. The atoms then move, by 2.9 amu^½ Å in mass-weighted distance, and give 1.20 eV to phonons, so the emission peaks at 4.46 eV. That relaxation includes its change of +0.26 eV from the first supercell to the larger one in r²SCAN. Of the first supercell's 0.94 eV, 0.36 eV is the correction for the cell's size, mostly for the ions' polarisation beyond it. The motion and its forces are only those within the cell. By the forces that set off that motion, the phonons' mean energy is 64 meV, and so the Huang–Rhys factor is 19. That makes the band 0.65 eV wide at half its height in the cold, and 0.71 eV at 300 K. The two states' parabolas cross 4.1 eV up, which is the classical barrier to capture without light. Any error in HSE06's gap passes into these energies. This capture is at the level (+1/0), 5.66 eV above the valence-band top and 0.70 eV below the conduction-band bottom. That isn't among the levels above, since the state at a charge of 0 misses being stable by 0.18 eV where it comes nearest. In that state the electron traps itself. 54% of its orbital is on one Hf, with 9% on another Hf nearby. The first Hf's 8 bonds to O, of 2.01 to 2.55 Å, change by between −0.02 and +0.16 Å.", "At a charge of −1 a lower form was found that couldn't be counted, so its energy and levels aren't settled.", "These numbers aren't settled, and are only for information. The charges that came out stable are +1 and −1. With the Fermi level at the valence-band top, the formation energy came out at 9.54 eV at a charge of −1. Counted from the valence-band top, the runs put the level (+1/−1) at 5.48 eV.", "With the Fermi level at the valence-band top, the formation energy is 4.24 eV at a charge of 0. By these runs that charge is never stable.", "O₂ is taken as no richer than at 1000 K and 1 bar, and all else is at 0 K. With the Fermi level less than 1.42 eV above the valence-band top its energy is below zero, so it would form until it had pushed the Fermi level back.", "HSE06 often makes so wide a gap too narrow, by a few tenths of an eV or, in the widest, by over 2 eV, so levels may lie further from one edge or both than is given, and one just inside the true gap may be missed. The edges' error also passes into the formation energies of charged states, and of those with a shallow or localised carrier.", "The chemical potentials rest on energies at 0 K in r²SCAN, by our DFT code, of the elements, the host and any competing phases, each relaxed within its symmetry and searched for lower magnetic states in small cells. Those phases were picked from lists of known and predicted crystals by earlier calculations and learned potentials' estimates, so one may have been missed. Unmeasured cells that seem to be only the host with a little of the guest weren't counted.", "The potentials depend on a compound of which our lists have no measured structure. If it isn't really so stable, the defect would usually cost less.", "Between the charges +1 and −1 this Na's Bader charge changes by only 0.01 e, so the carriers that make that difference probably lie mostly on the host's atoms."], "on HSE06": ["Our DFT code then relaxed the perfect cell and four of the defect's structures in HSE06, on the same lattice. The perfect cell's atoms moved by up to 0.02 Å, which gained 0.04 eV, and the defect's structures were given the same moves beforehand. The valence-band top and the gap of 6.33 eV are HSE06's by our DFT code for the crystal's own cell, whose atoms were relaxed likewise, but on a k-mesh and with its symmetry kept. That narrowed the gap by 0.03 eV.", "The study in r²SCAN has these doubts. At a charge of −1 a lower form was found that couldn't be counted, so its energy and levels aren't settled. The hybrid started only from its structures, so a level beside a charge of −1 isn't settled here either.", "A charge more negative than 0 would be unusual for this defect, and isn't counted.", "At each structure's end our DFT code searched for a lower electronic state, with the net spin free. The atoms were held in that search, so it can miss a state that is lower only once they have moved. For the states that count it found none more than 0.03 eV lower.", "With r²SCAN, VASP also relaxed the states that are stable or nearly so in a larger supercell, of 144 atoms whose images lie 12.6 Å apart, and corrected them likewise. That changed their energies by +0.11 eV at +1, +0.12 eV at 0 and +0.14 eV at −1. HSE06 wasn't run in that cell, and its energies at those charges are given the same changes. Any other charge takes the change of the nearest one that was repeated without a trapped carrier. Where its own electron is spread and not trapped, that state takes the change of the one without it.", "As the Fermi level rises through the gap, the defect's charge seems to go from +1 to −1. (+1/−1) isn't settled, and came out 5.59 eV above the valence-band top and 0.74 eV below the conduction-band bottom. It takes more than one electron at once (negative U), and there the charge 0 lies 0.29 eV higher.", "Counting from the valence-band top, the study from r²SCAN's energies, in HSE06's gap of 6.37 eV on r²SCAN's structure, has (+1/−1) at 5.48 eV. Not all of that study's levels are settled.", "At a charge of +1, it has 8 O at 2.18 to 2.34 Å. At a charge of −1, it has 8 O at 2.12 to 2.45 Å.", "The defect's own relaxation in HSE06 gained 0.01 eV at +1, 0.02 eV at 0 and 0.03 eV at −1.", "The following capture's numbers are only for information, and aren't settled, since one of its two states isn't counted as stable. At a charge of −1 the defect can capture a hole from the valence-band top, which frees 5.30 eV. The atoms then move, by 3.4 amu^½ Å in mass-weighted distance, and give 0.82 eV to phonons, so the emission peaks at 4.48 eV. Of that relaxation, 0.21 eV is the correction for the cell's size, mostly for the ions' polarisation beyond it. The motion and its forces are only those within the cell. By the forces that set off that motion, the phonons' mean energy is 58 meV, and so the Huang–Rhys factor is 14. That makes the band 0.51 eV wide at half its height in the cold, and 0.57 eV at 300 K. The two states' parabolas cross 6.1 eV up, which is the classical barrier to capture without light. Any error in HSE06's gap passes into these energies. This capture is at the level (0/−1), 5.30 eV above the valence-band top and 1.03 eV below the conduction-band bottom. That isn't among the levels above, since the state at a charge of 0 misses being stable by 0.29 eV where it comes nearest. In that state, with one unpaired electron and 41% of the atoms' spin on two Hf, it has 8 O at 2.14 to 2.41 Å.", "HSE06 often makes so wide a gap too narrow, by a few tenths of an eV or, in the widest, by over 2 eV, so levels may lie further from one edge or both than is given, and one just inside the true gap may be missed."], "on DD-RSH-CAM": ["Our DFT code then relaxed the perfect cell and four of the defect's structures in DD-RSH-CAM, on the same lattice. The perfect cell's atoms moved by up to 0.02 Å, which gained 0.02 eV, and the defect's structures were given the same moves beforehand. The valence-band top and the gap of 7.35 eV are DD-RSH-CAM's by our DFT code for the crystal's own cell, whose atoms were relaxed likewise, but on a k-mesh and with its symmetry kept. That narrowed the gap by 0.01 eV. DD-RSH-CAM's share of exact exchange falls from 100% at short range to 21% at long range, which is the inverse of the crystal's electronic permittivity, and is half way between at 0.3 Å. Where a band edge is made of d levels whose shell isn't full, DD-RSH-CAM's gap can be far too wide: by 1 to 3 eV in the monoxides from MnO to NiO (Liu et al., 2020, J. Phys.: Condens. Matter 32, 015502). In our tests it is 0.7 eV too wide in TiO₂, whose shell is empty, and in LiCoO₂, whose cobalt has no moment, it is 6.5 eV where HSE06 gives 4.2.", "The study in r²SCAN has these doubts. At a charge of −1 a lower form was found that couldn't be counted, so its energy and levels aren't settled. The hybrid started only from its structures, so a level beside a charge of −1 isn't settled here either.", "A charge more negative than 0 would be unusual for this defect, and isn't counted.", "At each structure's end our DFT code searched for a lower electronic state, with the net spin free. The atoms were held in that search, so it can miss a state that is lower only once they have moved. For the states that count it found none more than 0.03 eV lower.", "With r²SCAN, VASP also relaxed the states that are stable or nearly so in a larger supercell, of 144 atoms whose images lie 12.6 Å apart, and corrected them likewise. That changed their energies by +0.11 eV at +1, +0.12 eV at 0 and +0.14 eV at −1. DD-RSH-CAM wasn't run in that cell, and its energies at those charges are given the same changes. Any other charge takes the change of the nearest one that was repeated without a trapped carrier. Where its own electron is spread and not trapped, that state takes the change of the one without it.", "As the Fermi level rises through the gap, the defect's charge seems to go from +1 to −1. (+1/−1) isn't settled, and came out 6.28 eV above the valence-band top and 1.07 eV below the conduction-band bottom. It takes more than one electron at once (negative U), and there the charge 0 lies 0.28 eV higher.", "Counting from the valence-band top, the study from r²SCAN's energies, in HSE06's gap of 6.4 eV, has (+1/−1) at 5.48 eV. That puts (+1/−1) 0.89 eV below HSE06's conduction-band bottom. Not all of that study's levels are settled.", "At a charge of +1, it has 8 O at 2.17 to 2.34 Å. At a charge of −1, it has 8 O at 2.12 to 2.45 Å.", "The defect's own relaxation in DD-RSH-CAM gained 0.01 eV at +1, 0.02 eV at 0 and 0.02 eV at −1.", "The following capture's numbers are only for information, and aren't settled, since one of its two states isn't counted as stable. At a charge of −1 the defect can capture a hole from the valence-band top, which frees 6.00 eV. The atoms then move, by 3.3 amu^½ Å in mass-weighted distance, and give 0.85 eV to phonons, so the emission peaks at 5.15 eV. Of that relaxation, 0.21 eV is the correction for the cell's size, mostly for the ions' polarisation beyond it. The motion and its forces are only those within the cell. By the forces that set off that motion, the phonons' mean energy is 59 meV, and so the Huang–Rhys factor is 14. That makes the band 0.53 eV wide at half its height in the cold, and 0.59 eV at 300 K. The two states' parabolas cross 7.7 eV up, which is the classical barrier to capture without light. Any error in DD-RSH-CAM's gap passes into these energies. This capture is at the level (0/−1), 6.00 eV above the valence-band top and 1.35 eV below the conduction-band bottom. That isn't among the levels above, since the state at a charge of 0 misses being stable by 0.28 eV where it comes nearest. In that state, with one unpaired electron and 41% of the atoms' spin on two Hf, it has 8 O at 2.14 to 2.42 Å."]}, "run_times": ["HSE06 single point, with a search for lower states, in our DFT code, 2 runs (60 to 61 atoms): 315 to 653 s each on 8 vCPUs (AMD EPYC, Intel Xeon).", "HSE06 relaxation, with a search for lower states, in our DFT code, 5 runs (60 to 61 atoms): 214 to 1,010 s each on 8 vCPUs (AMD EPYC, Intel Xeon).", "HSE06 band edges of the host in our DFT code (6 atoms): 10 s on 16 vCPUs (AMD EPYC).", "HSE06 relaxation of the host's own cell in our DFT code (6 atoms): 26 s on 8 vCPUs (Intel Xeon).", "HSE06 band edges of the host in our DFT code (6 atoms): 33 s on 8 vCPUs (Intel Xeon).", "DD-RSH-CAM single point, with a search for lower states, in our DFT code, 2 runs (60 to 61 atoms): 823 to 1,011 s each on 8 vCPUs (Intel Xeon).", "DD-RSH-CAM relaxation, with a search for lower states, in our DFT code, 5 runs (60 to 61 atoms): 326 to 2,454 s each on 8 vCPUs (AMD EPYC, Intel Xeon).", "DD-RSH-CAM band edges of the host in our DFT code (6 atoms): 11 s on 16 vCPUs (AMD EPYC).", "DD-RSH-CAM relaxation of the host's own cell in our DFT code (6 atoms): 35 s on 8 vCPUs (AMD EPYC).", "DD-RSH-CAM band edges of the host in our DFT code (6 atoms): 24 s on 8 vCPUs (AMD EPYC).", "HSE06 single point of a reference in our DFT code (1 atoms): 18 s on 8 vCPUs (AMD EPYC).", "r²SCAN single point, with a search for lower states, in our DFT code, 3 runs (60 to 61 atoms): 53 to 108 s each on 8 vCPUs (Intel Xeon).", "r²SCAN single point of a reference in our DFT code (1 atoms): 4 s on 8 vCPUs (AMD EPYC)."]}